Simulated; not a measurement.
{"formula": "Na2Si2Se5", "space_group": "Cmcm", "property": "orbital make-up of the electronic states", "method": {"name": "r²SCAN+rVV10, with Löwdin's projections of the states", "program": "our DFT code", "known_error": "In our tests on 61 crystals, our DFT code and VASP agreed within 0.05 eV on a centre and 1 point on a share nine times in ten, but another choice of orbitals often changes a share by 10 to 60% of itself, and typically moves a centre by 0.1 eV, or by 0.3 for an early metal's d and 0.7 for a metal's p."}, "notes": ["Our DFT code projects the states on free atoms' orbitals, made orthogonal by Löwdin's method, and our own script averages over energy, so counts and shares are approximate.", "A shell's centre is the mean energy of the middle 80% of its filled states, over all its element's atoms, and its marks are the means around their 10% and 90% points. Its count includes its share of the bonds, so a formally empty shell has one too.", "Energies are from the valence-band top, and states are counted down to −17 eV. A shell may have gaps between its marks, so its centre is a mean and needn't be a level. Weight in a distant band can pull a mark far out, and the centre too.", "The shares of the highest filled and the lowest empty state are means over any states that are degenerate with them. Those within 0.3 eV can differ, since a flatter band nearby can outweigh that state.", "These states are calculated without spin–orbit coupling, which would split Se 4p.", "The remaining notes are on the crystal's structure and ground state.", "The gap in r²SCAN+rVV10 is typically 20 to 30% too narrow, by our tests."], "caution": "Some of these results are doubtful; see the notes after them.", "values": {"filled_shells": {"Si 3p": {"electrons_per_atom": 2.3, "centre_eV": null, "lower_mark_eV": null, "upper_mark_eV": -1.9}, "Se 4p": {"electrons_per_atom": 4.6, "centre_eV": -1.92, "lower_mark_eV": -5.2, "upper_mark_eV": -0.4}}, "shares_within_0.3_eV_of_the_valence_band_top_percent": {"Se 4p": 94, "Si 3p": 2, "the rest": 4}, "shares_within_0.3_eV_of_the_conduction_band_bottom_percent": {"Se 4p": 39, "Si 3p": 12, "the rest": 49}, "shares_of_the_highest_filled_state_percent": {"Se 4p": 97, "Si 3p": 1, "the rest": 2}, "shares_of_the_lowest_empty_state_percent": {"Se 4p": 41, "Si 3p": 6, "the rest": 53}}, "structure": {"cell": {"a": 13.348, "b": 13.064, "c": 10.853}, "sites": [["Na", "8e", 0.1506, 0, 0], ["Na", "8g", 0.1705, 0.2453, 0.25], ["Si", "8f", 0, 0.2529, 0.5816], ["Si", "8g", 0.1352, 0.5478, 0.25], ["Se", "4c", 0, 0.4422, 0.25], ["Se", "4c", 0, 0.8511, 0.25], ["Se", "8f", 0, 0.1548, 0.0842], ["Se", "8g", 0.2282, 0.9535, 0.25], ["Se", "16h", 0.1426, 0.3516, 0.5762]], "relaxed_in": "r²SCAN+rVV10", "starting_structure": "a calculated one from the Materials Project"}, "ground_state": {"method": "r²SCAN+rVV10", "program": "our DFT code", "energy_above_hull_meV_per_atom": 0, "magnetic_order": "none"}, "notes_on_the_results": {"notes": ["Part of Si 3p lies far down, among the s bands, which pull its lower mark down to −12.8 eV, and can pull its centre too, which comes out at −5.65 eV, so neither is given as a value.", "The rest of the states lies in shells that aren't named, such as most elements' outer s, or in no orbital, as between the atoms. At the conduction-band bottom it is so large that the named shells are a poor description. Most metals' empty p shells aren't projected on, so their neighbours' counts and shares take in part of that weight."]}, "run_times": {"this_property": ["Our DFT code, r²SCAN+rVV10 single point with density of states (36 atoms, 3×3×3 k-mesh, 180-point k-mesh for the density of states): 76 s on 16 vCPUs (AMD EPYC)."]}}